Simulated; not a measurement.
{"step": "Nb(CH3)Cl* → NbCl* + CH3*", "face": "NbSi₂(10-12)", "about": "Part of a network of reactions for the thermal atomic layer deposition of NbSi2 on itself. The slab was cut from the crystal at rev-vdW-DF2's lattice (a = 4.810, c = 6.607 Å), and is 7.6 Å thick, with its lowest 52% of atoms held and Si outermost. In rev-vdW-DF2 it had the lowest surface energy, by only 1 to 3%, of 24 endings of 6 low-index faces that aren't polar, each in its smallest cell, at chemical potentials midway between those of the film's equilibria with its two neighbouring solids. In rev-vdW-DF2's tests of this slab with Cl, CO and an adatom, a finer k-mesh than the energies' moved an energy of adsorption by up to 0.006 eV (0.5%), a wider cell (where the site was the same) by 0.01 eV (1.0%), and more held layers by 0.03 eV (2.5%), where the percentages are of those energies' mean size.", "method": "Plane-wave PAW DFT in our DFT code. rev-vdW-DF2 made the structures and vibrations, from starts that learned potentials proposed, and r²SCAN+rVV10, optB88-vdW and RPBE are single points on those structures. optB88-vdW is close kin to rev-vdW-DF2, so their agreement shows little, and RPBE has no dispersion, so it binds large fragments too weakly. A star marks what is adsorbed. Each fragment is alone in its cell on a clean face, where a film that grows is crowded and rough. Energies are electronic, with no zero-point energy unless they say so. The slab is Nb27Si60, with its lowest 45 atoms held, in a cell of 1.53 nm² by 25 Å, with a dipole correction. Its k-mesh is 2×2 shifted for structures and 3×3 shifted for energies, which are extrapolated from a Gaussian smearing of 0.2 eV. Each energy had a search for lower electronic states. rev-vdW-DF2's also tested for a magnet, and the other methods have spin only where it found one. Wavenumbers are with the slab held still, so by the reduced mass the stretch of a bond to one of its atoms is too low, by up to about half where that atom is much the lighter. Reactants and products are each at their lowest found, and apart, from runs that aren't among those timed here. Atoms count as bonded within 1.22 times the sum of their covalent radii plus 0.1 Å, and hollows of different stacking aren't told apart.", "search": "The learned potential PET-MAD began 18 scans and 40 guesses with the bonds half made, and refined the lowest, which it also tried at 24 other places. Another learned potential climbed from 32 copies of the lowest tops. DFT tried 3 of the lowest paths, and a lower one may exist. Moves between sites and conformers are taken to be faster than the step. One calculator jumped between all these structures, which is the likely cause of any warning on its trajectory's energy.", "known_errors": ["Against 15 barriers of small molecules on Ru, Rh, Ir and NiAl, derived from measurements (three are those of functionals that match molecular beams, one of them RPBE), the mean absolute error was 0.41 eV (46% of the mean size) in rev-vdW-DF2, 0.50 (55%) in r²SCAN+rVV10, 0.35 (39%) in optB88-vdW and 0.16 (18%) in RPBE. On average rev-vdW-DF2 put the 7 from the gas 0.56 eV (77%) too low, the 5 splittings on the surface 0.29 eV (31%) too low and the 3 recombinations 0.28 eV (22%) too high. In rev-vdW-DF2, 29 differences between them of over 0.2 eV (0.87 on average) were 58% off, and 86% had the right sign. So rev-vdW-DF2 missed our pass mark (0.2 eV and 25%, with differences under 50% off and 85% right in sign). RPBE met it. Trends between faces are barely tested. No measured case had a halogen, a precursor or a large ligand, or was on Mo or a silicide.", "In all 26 whole reactions that were checked against tabulated enthalpies (of metal halides, carbonyls and RuO₄), all four methods put the way from the gaseous precursor to the film too far uphill, by a mean 1.6 to 1.9 eV a molecule (47% to 57% of the mean size). Their spread doesn't show this error, and how it's shared among the steps is unknown.", "A random 162 steps were searched again on PET-MAD alone, about three times as hard and from another seed. In rev-vdW-DF2 its top was over 0.1 eV lower (about 14% of a typical barrier) in 24, and that much higher in 11. Only 10 of the lower ones were converged saddles that lead to the products, and those were at most 0.5 eV lower.", "As a test of the program alone, VASP made r²SCAN+rVV10 single points on the same structures for 1099 steps of smaller fragments without spin. Its barriers differed from our DFT code's by a mean 0.004 eV (0.6% of their mean size), and by at most 0.03."], "outcome": "The top is a saddle that was converged on DFT's forces, with a negative curvature along its mode. DFT relaxations from its two sides gave the structures before and after it. Those could stop at 0.05 eV/Å, so either may be a shelf and no true minimum.", "top_above_the_reactants_eV": {"rev-vdW-DF2": 0.57, "r²SCAN+rVV10": 0.68, "optB88-vdW": 0.53, "RPBE": 0.5, "range": "0.18 eV, 32% of their mean size (0.15 eV without RPBE)"}, "reaction_energy_eV": {"rev-vdW-DF2": -0.58, "r²SCAN+rVV10": -0.67, "optB88-vdW": -0.57, "RPBE": -0.64, "range": "0.10 eV, 16% of their mean size (0.10 eV without RPBE)", "signs": "agree"}, "rates": {"about": "By transition-state theory, at kT/h over the highest in free energy of the top and the two sides, with no tunnelling, diffusion or count of equivalent paths. Where two fragments meet, a constant is per site, and is to be multiplied by both coverages. The adsorbate's atoms vibrate harmonically on a rigid slab, with imaginary modes and those under 50 cm⁻¹ raised to that, which understates the entropy of what is loosely bound.", "°C": [200, 300, 400], "forward": {"rev-vdW-DF2_zero_point_change_to_the_top_eV": -0.02, "rev-vdW-DF2_prefactor_over_the_top_at_300_°C_per_s": "1.2e+13", "log10_rate_constant_per_s": {"rev-vdW-DF2": [7.2, 8.3, 9.0], "r²SCAN+rVV10": [6.0, 7.3, 8.2], "optB88-vdW": [7.6, 8.6, 9.3], "RPBE": [7.9, 8.9, 9.5], "range": [1.9, 1.6, 1.3], "range_without_RPBE": [1.6, 1.3, 1.1]}}, "backward": {"rev-vdW-DF2_zero_point_change_to_the_top_eV": -0.04, "rev-vdW-DF2_prefactor_over_the_top_at_300_°C_per_s": "1.1e+13", "log10_rate_constant_per_s": {"rev-vdW-DF2": [1.2, 3.3, 4.8], "r²SCAN+rVV10": [-0.9, 1.6, 3.3], "optB88-vdW": [1.7, 3.7, 5.1], "RPBE": [1.3, 3.4, 4.9], "range": [2.6, 2.1, 1.8], "range_without_RPBE": [2.6, 2.1, 1.8]}}}, "in_rev-vdW-DF2": {"apart": {"Nb(CH3)Cl*": "Nb to 2 Nb and 4 Si; C to 1 Nb; H to 1 Nb", "NbCl*": "Nb to 2 Nb and 5 Si", "CH3*": "C to 1 Nb and 1 Si; H to 1 Nb"}, "along_the_path": {"before": {"eV_against_the_top_on_the_structures_mesh": -0.54, "parting_Nb1–C2_Å": 2.25, "bonded": "Nb to 2 Nb and 4 Si; C to 1 Nb; H to 1 Nb"}, "top": {"eV_against_the_top_on_the_structures_mesh": 0.0, "parting_Nb1–C2_Å": 3.5, "bonded": "Nb to 2 Nb and 5 Si; C to 1 Nb"}, "after": {"eV_against_the_top_on_the_structures_mesh": -1.14, "parting_Nb1–C2_Å": 6.27, "bonded": "Nb to 2 Nb and 5 Si; C to 1 Nb and 1 Si; H to 1 Nb"}}, "at_the_top": {"bonds_to_the_slab_Å": {"Nb1–Si(s)": [2.56, 2.6, 2.65, 2.7, 2.77], "Nb1–Nb(s)": [3.22, 3.23], "C2–Nb(s)": [2.37]}, "own_bonds_Å": {"C2–H3": 1.11, "C2–H4": 1.1, "C2–H5": 1.1, "Nb1–Cl6": 2.32}, "bader_charge_e": 0.1, "bader_charges_e": {"Nb1": 1.1, "C2": -0.42, "H3": -0.01, "H4": -0.01, "H5": 0.0, "Cl6": -0.57}, "work_function_eV": {"clean": 4.98, "with_it": 5.11}, "d_band_centre_of_the_bonded_atoms_when_clean_eV": 0.64, "largest_move_of_a_slab_atom_Å": 0.3, "wavenumbers_cm-1": "112i 41 59 94 129 164 186 198 338 381 587 592 1152 1359 1399 2867 2939 2984", "structure_Å": "Nb1 0.00 0.00 0.98; C2 0.94 3.29 1.71; H3 1.81 3.91 2.03; H4 1.04 2.37 2.30; H5 0.03 3.81 2.05; Cl6 0.30 -0.40 3.24; Si(s) -0.21 0.18 -1.61; Nb(s) 0.58 2.77 -0.57; Nb(s) -2.63 -0.79 -0.72; Si(s) 1.63 -1.41 -0.65; Si(s) 2.30 0.87 -0.01; Si(s) -0.81 -2.46 -0.01; Si(s) -1.84 1.55 0.11"}}, "run_times": ["a search for a fragment's poses with the learned potential PET-MAD (93 atoms): 590 s on 16 vCPUs (AMD EPYC).", "a search for a step's saddles with the learned potential PET-MAD (93 atoms): 1,727 s on 16 vCPUs (Intel Xeon).", "rev-vdW-DF2 search for a saddle and its ends in our DFT code, with the learned potential PET-MAD choosing the steps, 2 runs (93 atoms): 602 to 2,048 s each on 16 vCPUs (AMD EPYC, Intel Xeon).", "rev-vdW-DF2 relaxation of a slab in our DFT code (87 atoms): 33 s on 16 vCPUs (AMD EPYC).", "rev-vdW-DF2 single point on a slab in our DFT code, with a search for lower electronic states, 3 runs (87 to 93 atoms): 16 to 719 s each on 16 vCPUs (AMD EPYC, Intel Xeon).", "r²SCAN+rVV10 single point on a slab in our DFT code, with a search for lower electronic states, 2 runs (87 to 93 atoms): 89 to 141 s each on 16 vCPUs (AMD EPYC).", "optB88-vdW single point on a slab in our DFT code, with a search for lower electronic states, 2 runs (87 to 93 atoms): 48 to 64 s each on 16 vCPUs (AMD EPYC).", "RPBE single point on a slab in our DFT code, with a search for lower electronic states, 2 runs (87 to 93 atoms): 24 to 41 s each on 16 vCPUs (AMD EPYC).", "searches for saddles and their ends with a learned potential, and not DFT (93 atoms): 17 s on one shared H100.", "rev-vdW-DF2 force constants of an adsorbate by finite differences in our DFT code (93 atoms): 610 s on 16 vCPUs (AMD EPYC)."]}